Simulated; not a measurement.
{"formula": "CaNi5Ge3", "space_group": "P4/mbm", "property": "surface energy and work function", "of": {"face": "(0 0 1)", "terminations": ["Ca, with Ge at 1.31 Å beneath it as cut", "Ge, with 2 Ni at 1.21 Å beneath it as cut"]}, "method": {"name": "r²SCAN on a slab", "program": "dft", "known_error": "In our r²SCAN tests, work functions were 0.2 eV too low on average and up to 0.7 (37 faces of 16 crystals), and five elements' mean surface energies within 21% of measurement; compounds' are untested."}, "notes": ["The slab has no spin, so any moment that Ni would take up at the face is left out.", "The surface stress is rough: in our test on one face of a metal, it went from 0.8 to 1.9 N/m with the mesh and the thickness.", "The slab's two sides differ, so its energy and stress are their means, and any pair of numbers is in the order of the terminations.", "The slab is bare and stoichiometric. A learned potential (PET-OMat) chose its cut and starting positions, from which r²SCAN relaxed it, with its middle held. A reconstruction may have been missed, and no other thickness was tried."], "values": {"mean_surface_energy_J_per_m2": 1.2, "work_function_eV": [2.39, 4.57], "mean_tensile_surface_stress_averaged_over_directions_N_per_m": 0.1, "outer_atoms_move_out_from_slab_middle_A": [{"Ca": -0.28}, {"Ge": {"least": -0.17, "greatest": -0.07}}]}, "structure": {"cell": {"a": 8.046, "c": 7.77}, "sites": [["Ca", "4g", 0.2485, 0.7485, 0], ["Ni", "2b", 0, 0, 0.5], ["Ni", "2c", 0, 0.5, 0.5], ["Ni", "16l", 0.0253, 0.2462, 0.3234], ["Ge", "4e", 0, 0, 0.1651], ["Ge", "4f", 0, 0.5, 0.1712], ["Ge", "4h", 0.2261, 0.7261, 0.5]], "relaxed_in": "r²SCAN", "starting_structure": "a calculated one from the Materials Cloud three-dimensional crystals database, as copied in the data set Massive Atomic Diversity", "slab": {"atoms": 72, "thickness_A": 15.5, "surface_cell": {"a": 8.05, "b": 8.05, "gamma": 90.0}}}, "ground_state": {"method": "r²SCAN", "program": "dft", "energy_above_hull_meV_per_atom": 0, "magnetic_order": "none"}, "notes_on_the_results": {"notes": ["The cut breaks 24.7 Ca–Ge (3.12 to 3.16 Å), 24.7 Ca–Ni (3.10 to 3.34 Å) and 6.2 Ge–Ge (2.57 to 2.66 Å) bonds per nm², for the two new faces together.", "Another cut of this face gives 1.25 J/m²."]}, "run_times": {"this_property": ["The learned potential PET-OMat, first guess at the structure, which DFT may not use (36 atoms): 11 s on 4 vCPUs (Intel Xeon).", "The learned potential PET-OMat, screening and relaxations of candidate slabs, 3 runs (at most 112 atoms): from 85 s (1 face) to 4.2 min (8 faces) on 16 vCPUs (AMD EPYC), summing to 7.6 min.", "r²SCAN relaxation in a fixed cell, 5 runs (72 atoms, cell with vacuum): from 59 s (25 k-points, 4 steps) to 7.7 min (20 k-points, 5 steps) on 16 vCPUs, summing to 16 min.", "r²SCAN single point, 8 runs: from 48 s (36 atoms, 441 k-points) to 5.4 min (72 atoms, 35 k-points, cell with vacuum) on 16 vCPUs, summing to 19 min.", "Together these used 11 vCPU-hours.", "These runs were for 5 cuts of its faces together."]}}